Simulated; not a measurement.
{"title": "Co-reactant's ligand exchange, on hydroxylated monoclinic HfO₂(-111), with 2.3 terminal OH and 2.3 bridging OH per nm²: first SiH₂(NHtBu)₂ binds at O–H and loses NHtBu as tBuNH₂; and in this step H₂O replaces the grafted group's NHtBu with OH, releasing tBuNH₂", "sort": "co-reactant's ligand exchange", "process": "Steps of this sort occur in a co-reactant's half-cycle of atomic layer deposition. These molecules and this surface are one of many combinations that were calculated for comparison, and need not be a working process.", "equation": "O–SiH₂(NHtBu)* + H₂O → O–SiH₂(OH)* + tBuNH₂", "notation": "A star marks what is bound to the surface. The atoms before a grafted atom count the surface's hydrogens that its ligands have taken, and it may be bonded to more. NHtBu is tert-butylamido.", "surface": "hydroxylated monoclinic HfO₂(-111), with 2.3 terminal OH and 2.3 bridging OH per nm², carrying the product of O–H* + SiH₂(NHtBu)₂ → O–SiH₂(NHtBu)* + tBuNH₂. Its Si atom is bonded to two O of the face's own", "molecules": ["SiH₂(NHtBu)₂, bis(tert-butylamino)silane (BTBAS)", "H₂O, water", "tBuNH₂, tert-butylamine"], "series": [{"series": "on several surfaces: first SiH₂(NHtBu)₂ binds at X–H and loses NHtBu as tBuNH₂; and in this step H₂O replaces the grafted group's NHtBu with OH, releasing tBuNH₂", "what_changes": "the surface", "here": "hydroxylated monoclinic HfO₂(-111), with 2.3 terminal OH and 2.3 bridging OH per nm²"}, {"series": "on hydroxylated monoclinic HfO₂(-111), with 2.3 terminal OH and 2.3 bridging OH per nm²: first SiH₂L₂ binds at O–H and loses L as HL; and in this step H₂O replaces the grafted group's L with OH, releasing HL", "what_changes": "the ligand L", "here": "NHtBu"}], "method": {"slab": "The slab was cut from the bulk crystal, with 3 trilayers, of which the lowest is held. Water was split on it, at places that were sought with the learned potential PET-MAD and ranked in r²SCAN+rVV10. Its back has the same ending, which is held too. The cell has r²SCAN+rVV10's own lattice constants. A terminal OH can lean over to bridge two Hf at almost no change of energy, so an adsorbate can move it. On the like face of ZrO₂ every OH is bridging. For this record DFT relaxed all but the 45 held atoms of the slab's 143 (Hf₃₆SiC₄H₂₃NO₇₈), in a periodic cell of 11.87 by 12.09 Å at 114° (1.31 nm²) that is 27.5 Å high.", "dft": "Plane-wave PAW DFT in our DFT code, with a cutoff of 540 eV (around which the plane waves fade out), the Γ point alone, Gaussian smearing of 0.01 eV and a dipole correction. Each gas is one molecule in a box, at the same cutoff. Structures were converged on r²SCAN+rVV10's own forces, to 0.03 eV/Å unless a doubt says otherwise, by our optimiser, in which a learned potential only chooses the next point. Each energy is then a single point with a search for lower electronic states, magnetic ones included. The values in HSE06-D3(BJ), rev-vdW-DF2, RPBE and ωB97M-V are such single points on r²SCAN+rVV10's structures, and not those methods' own minima or saddles. RPBE has no dispersion term, so can put a state that dispersion binds, as it does a large adsorbed molecule, far too high.", "search": "Paths were searched with the potential PET-MAD (PET-MAD-S 1.6, learned from r²SCAN without spin), with D3(BJ) added. From 3 choices of reacting atoms it relaxed 192 poses with the bonds half made, tried to climb from 9 of them to saddles, and drove the bonds from 20 other starts, and found 14 paths, repeats included. The choices were of these sorts: at the grafted Si, with the molecule's hydrogen going straight to the NHtBu; at the grafted Si, with the molecule's proton passed on by an OH bonded to two Hf; at the grafted Si, with the molecule's proton passed on by an OH bonded to one Hf. A second learned potential made 122 further searches for saddles and relaxed 200 poses of the adsorbed gas. 4 of the lowest paths were then tried in DFT. The record gives one that runs downhill from the gas if there is one, and otherwise the lowest, preferring those without side reactions. Each saddle has a negative curvature in DFT, and was followed down on both sides. A lower path, or another reaction altogether, may exist. Any barrier between the gas and the path's start wasn't searched for in DFT.", "zero_point_terms": "They are harmonic, from the vibrations of 13 atoms at and around the reacting bonds, with all the others held. Each is for r²SCAN+rVV10's own states, and needn't suit a method whose value is between others. None is given for a value whose free molecule isn't wholly among those atoms.", "warnings": "The optimiser's points go through the program's interface for dynamics, which can warn of a trajectory's energy whenever the search jumps to an unrelated structure. A real change of electronic state at a given structure shows against its single point, and is then listed as a doubt."}, "known_errors": ["This sort of step missed our check against measurements. Against 4 measured apparent activation energies, of silanes with silica's OH and of water with Al–CH₃, with zero-point terms added, r²SCAN+rVV10 was off by 0.27 eV on average (31% of their mean size), and too low in 2. On the same structures the error was 0.26 eV (30%) in HSE06-D3(BJ), 0.28 eV (33%) in rev-vdW-DF2, 0.48 eV (56%) in RPBE. Of 5 differences over 0.3 eV between those cases, r²SCAN+rVV10 had the right sign in 3, and was off by 0.45 eV (55%) on average. One reference was measured in supercritical CO₂, and one is our slope through two measured rates. No barrier of a metal precursor, or on a nitride, was checked. As a rough test of energies, one molecule's ligand exchanges in r²SCAN+rVV10 released this share of a whole cycle's measured heat, which includes the film's condensation: 72% for Al₂O₃.", "In 97 random steps of this kind, searched with one potential, a second search with twice the tries found a path more than 0.1 eV lower, or one with no barrier, in 16, where barriers averaged 0.9 eV. Three slower ones hadn't ended, and neither search can find a mechanism that wasn't among its routes.", "On our structures, mostly of non-metals, VASP's single points repeated 133 of r²SCAN+rVV10's barriers to 0.008 eV on average (1% of their mean size), and 159 reaction energies to 0.012 eV (1%). A finer k-mesh moved such values by under 0.01 eV on average (under 1%), and by 0.17 eV at most.", "Energies are electronic ones, extrapolated to no smearing, with no zero-point, thermal or entropy terms and no spin–orbit coupling. They hold for this slab and coverage, and the slab's size wasn't varied for this case."], "doubts": ["Some of these results are doubtful; see the notes after them."], "reacting_bonds": {"site_and_mechanism": "at the grafted Si, with the molecule's hydrogen going straight to the NHtBu", "bonds_to_form": ["H145–N133", "Si126–O144"], "bonds_to_break": ["O144–H145"], "bonds_free_to_break_or_stay": ["Hf100–N133", "Si126–N133"]}, "outcome": "One saddle was found on the path.", "values": [{"quantity": "barrier", "definition": "The energy of the saddle less that of the adsorbed complex. The path itself starts 0.96 eV above the latter, and no barrier between those two was calculated.", "eV": {"r²SCAN+rVV10": 2.02, "HSE06-D3(BJ)": 2.05, "rev-vdW-DF2": 1.89, "RPBE": 1.93, "ωB97M-V": 2.1}, "agreement": "The slab's 4 methods with dispersion span 0.21 eV, or 10% of r²SCAN+rVV10's value.", "zero_point_term_to_add_eV": {"r²SCAN+rVV10": -0.04}}, {"quantity": "saddle's energy from the gas", "definition": "The energy of the saddle less that of the reactants apart. It's negative where the saddle lies below the gas's level.", "eV": {"r²SCAN+rVV10": 0.62, "HSE06-D3(BJ)": 0.75, "rev-vdW-DF2": 0.67, "RPBE": 1.25, "ωB97M-V": 0.73}, "agreement": "The slab's 4 methods with dispersion agree on the sign, and span 0.13 eV, or 21% of r²SCAN+rVV10's value. RPBE, without dispersion, has the same sign as r²SCAN+rVV10.", "zero_point_term_to_add_eV": {"r²SCAN+rVV10": 0.09}}, {"quantity": "reverse barrier, with further reactions", "definition": "The energy of the saddle less that of the path's end. It isn't that of the equation as written, since other bonds have changed too (in the path's end, O109–Si126 parted).", "eV": {"r²SCAN+rVV10": 1.72, "HSE06-D3(BJ)": 1.68, "rev-vdW-DF2": 1.72, "RPBE": 1.97, "ωB97M-V": 1.84}, "agreement": "The slab's 4 methods with dispersion span 0.16 eV, or 9% of r²SCAN+rVV10's value.", "zero_point_term_to_add_eV": {"r²SCAN+rVV10": -0.06}}, {"quantity": "adsorption energy", "definition": "The energy of the adsorbed complex less that of the reactants apart. It's negative where the gas binds, before it reacts. Only places near the reacting sites were searched.", "eV": {"r²SCAN+rVV10": -1.4, "HSE06-D3(BJ)": -1.3, "rev-vdW-DF2": -1.22, "RPBE": -0.67, "ωB97M-V": -1.37}, "agreement": "The slab's 4 methods with dispersion agree on the sign, and span 0.18 eV, or 13% of r²SCAN+rVV10's value. RPBE, without dispersion, has the same sign as r²SCAN+rVV10.", "zero_point_term_to_add_eV": {"r²SCAN+rVV10": 0.12}}, {"quantity": "reaction energy, with further reactions", "definition": "The energy of the products apart less that of the reactants apart. It's negative where the step releases energy. The surface after was relaxed from this path's end, and may not be in its lowest form. It isn't that of the equation as written, since other bonds have changed too (in the surface after the step, O109–Si126 parted).", "eV": {"r²SCAN+rVV10": -0.23, "HSE06-D3(BJ)": -0.02, "rev-vdW-DF2": -0.37, "RPBE": -1.17, "ωB97M-V": -0.25}, "agreement": "The slab's 4 methods with dispersion agree on the sign, and span 0.35 eV, or 152% of r²SCAN+rVV10's value. RPBE, without dispersion, has the same sign as r²SCAN+rVV10."}, {"quantity": "reaction energy to the lowest product found", "definition": "The same equation's energy, to the lowest product of a separate search over sites and conformers, which a learned potential proposed and DFT relaxed. No path to that product was calculated. This case's series take this value. Its route or site, before it relaxed: at the grafted Si, with the molecule's proton passed on by an OH bonded to one Hf. In it Hf100 is bonded to O79, O103, O112, O94, O109, O144 and O88; O123 is bonded to H145, Hf99 and Hf108; Si126 is bonded to H128, H127, O121, O144 and O109; O144 is bonded to H146, Si126 and Hf100; H145 is bonded to O123.", "eV": {"r²SCAN+rVV10": -0.53, "HSE06-D3(BJ)": -0.32, "rev-vdW-DF2": -0.51, "RPBE": -1.11, "ωB97M-V": -0.48}, "agreement": "The slab's 4 methods with dispersion agree on the sign, and span 0.21 eV, or 40% of r²SCAN+rVV10's value. RPBE, without dispersion, has the same sign as r²SCAN+rVV10."}, {"quantity": "reaction energy before anything leaves, with further reactions", "definition": "The energy of the path's end less that of the reactants apart. It isn't that of the equation as written, since other bonds have changed too (in the path's end, O109–Si126 parted).", "eV": {"r²SCAN+rVV10": -1.1, "HSE06-D3(BJ)": -0.93, "rev-vdW-DF2": -1.05, "RPBE": -0.72, "ωB97M-V": -1.11}, "agreement": "The slab's 4 methods with dispersion agree on the sign, and span 0.18 eV, or 16% of r²SCAN+rVV10's value. RPBE, without dispersion, has the same sign as r²SCAN+rVV10.", "zero_point_term_to_add_eV": {"r²SCAN+rVV10": 0.15}}, {"quantity": "desorption energy of what leaves, with further reactions", "definition": "The energy of the products apart less that of the path's end. It includes the surface's relaxation afterwards, and no barrier to it was searched for. It isn't that of the equation as written, since other bonds have changed too (in the surface after the step, O109–Si126 parted; in the path's end, O109–Si126 parted).", "eV": {"r²SCAN+rVV10": 0.87, "HSE06-D3(BJ)": 0.91, "rev-vdW-DF2": 0.68, "RPBE": -0.45, "ωB97M-V": 0.86}, "agreement": "The slab's 4 methods with dispersion agree on the sign, and span 0.23 eV, or 26% of r²SCAN+rVV10's value. RPBE, without dispersion, has the opposite sign to r²SCAN+rVV10."}], "rate_constants": {"about": "log₁₀ of rates in s⁻¹ over one saddle at one site, by harmonic transition-state theory. Each takes its method's energies, and r²SCAN+rVV10's quantum vibrations of the atoms that the zero-point terms cover, with those under 50 cm⁻¹ raised to that. The spread is that of the methods with dispersion. It isn't the whole error, since tunnelling, other paths, anharmonic motion and the other atoms' entropy are left out. None is given where a barrier is too low for the theory, or from a molecule that the method binds by under 3kT. They haven't been checked against measurements, and aren't rates of growth or etching.", "tables": [{"of": "From the gas over the saddle. It's for a free site and an ideal gas at 1 Torr, and holds while adsorbed molecules mostly desorb again. None is given where they would mostly fill the site.", "rates": [{"celsius": 300, "log10_per_second": {"r²SCAN+rVV10": null, "HSE06-D3(BJ)": -5.2, "rev-vdW-DF2": -4.5, "RPBE": -9.6, "ωB97M-V": null}}, {"celsius": 400, "log10_per_second": {"r²SCAN+rVV10": -3.2, "HSE06-D3(BJ)": -4.2, "rev-vdW-DF2": -3.5, "RPBE": -7.9, "ωB97M-V": -4.0}, "spread_in_decades": 1.0}]}, {"of": "From the adsorbed complex over the saddle. The molecule can desorb instead, so this doesn't rank gases by how readily they react.", "rates": [{"celsius": 100, "log10_per_second": {"r²SCAN+rVV10": -13.9, "HSE06-D3(BJ)": -14.3, "rev-vdW-DF2": -12.2, "RPBE": -12.7, "ωB97M-V": -15.0}, "spread_in_decades": 2.8}, {"celsius": 200, "log10_per_second": {"r²SCAN+rVV10": -8.2, "HSE06-D3(BJ)": -8.5, "rev-vdW-DF2": -6.8, "RPBE": -7.2, "ωB97M-V": -9.1}, "spread_in_decades": 2.3}, {"celsius": 300, "log10_per_second": {"r²SCAN+rVV10": -4.5, "HSE06-D3(BJ)": -4.8, "rev-vdW-DF2": -3.3, "RPBE": -3.7, "ωB97M-V": -5.2}, "spread_in_decades": 1.9}, {"celsius": 400, "log10_per_second": {"r²SCAN+rVV10": -1.9, "HSE06-D3(BJ)": -2.1, "rev-vdW-DF2": -0.9, "RPBE": -1.2, "ωB97M-V": -2.5}, "spread_in_decades": 1.6}]}]}, "states": {"about": "All of these are r²SCAN+rVV10's, unless a key names another method. An atom's number is its place in the cell, and a bonded neighbour is any atom within about 1.3 times the sum of the covalent radii, which at a saddle can be a mere contact. Energies count from the surface before the step, with any arriving gas far away. An imaginary wavenumber is from DFT's curvature along a direction that the optimiser's model gave, so its size is a lower limit. Stiff vibrations are the harmonic ones above 1300 cm⁻¹, of the atoms around the reacting bonds alone. A slab's gap and edges are those of the whole thin slab at its k-points, surface states and underside included, so they aren't the material's own. Where a molecule has no bound empty level, its LUMO is a state of its box. The dipole is the whole cell's, and is positive where its positive end is on top.", "in_order": [{"state": "the surface before the step", "is": "a minimum", "lengths_Å": {"Hf100–N133": 2.41, "Si126–N133": 1.84}, "stiff_vibrations_per_cm": [1341, 1396, 1584, 2123, 3374], "bonded_neighbours_Å": {"Hf100": "O79 2.06, O94 2.08, O112 2.09, O103 2.14, O109 2.19, O88 2.26, N133 2.41", "Si126": "H128 1.50, H127 1.66, O121 1.65, O109 1.79, N133 1.84", "N133": "H143 1.03, C130 1.51, Si126 1.84, Hf100 2.41"}, "bader_charges_e": {"Hf100": 2.71, "Si126": 3.1, "N133": -1.48}, "gap_eV": {"r²SCAN+rVV10": 4.09, "HSE06-D3(BJ)": 5.06}, "band_edges_from_the_vacuum_eV": {"r²SCAN+rVV10": {"highest_filled": -6.17, "lowest_empty": -2.07}, "HSE06-D3(BJ)": {"highest_filled": -6.74, "lowest_empty": -1.68}}, "dipole_e_Å": 0.08}, {"state": "the arriving gas", "is": "a molecule of H₂O", "lengths_Å": {"O144–H145": 0.96}, "stiff_vibrations_per_cm": [1642, 3811, 3913], "bonded_neighbours_Å": {"O144": "H145 0.96, H146 0.96", "H145": "O144 0.96"}, "bader_charges_e": {"O144": -1.13, "H145": 0.57}, "homo_lumo_gap_eV": {"r²SCAN+rVV10": 7.22, "HSE06-D3(BJ)": 7.97}}, {"state": "the adsorbed complex", "is": "a minimum off the path, the lowest that was found with the gas whole, which may lie at another site", "energy_eV": -1.4, "lengths_Å": {"O144–H145": 1.01, "O144–Hf102": 2.29, "H145–O122": 1.64}, "stiff_vibrations_per_cm": [1340, 1399, 1586, 1669, 2118, 2934, 3377, 3738], "bonded_neighbours_Å": {"Hf102": "O81 2.04, O114 2.09, O104 2.12, O96 2.15, O110 2.15, O90 2.24, O144 2.29", "O122": "H124 0.96, Hf98 2.08", "O144": "H146 0.97, H145 1.01, Hf102 2.29", "H145": "O144 1.01"}, "bader_charges_e": {"Hf102": 2.73, "O122": -1.27, "O144": -1.24, "H145": 0.65, "sum over the atoms from the gas": 0.01}, "gap_eV": {"r²SCAN+rVV10": 4.15, "HSE06-D3(BJ)": 5.1}, "dipole_e_Å": 0.18, "other_bonds_since_the_reactants": "Hf102–O144 formed"}, {"state": "the path's start", "is": "a minimum", "energy_eV": -0.44, "lengths_Å": {"H145–N133": 3.83, "Si126–O144": 4.06, "O144–H145": 0.96, "Hf100–N133": 2.42, "Si126–N133": 1.84}}, {"state": "the saddle", "is": "a saddle", "energy_eV": 0.62, "lengths_Å": {"H145–N133": 1.84, "Si126–O144": 1.95, "O144–H145": 0.99, "Hf100–N133": 2.22, "Si126–N133": 2.65}, "angles_deg": {"O144–H145–N133": 139, "Hf100–N133–H145": 113, "Si126–N133–H145": 56, "H145–O144–Si126": 93, "N133–Si126–O144": 69}, "imaginary_wavenumber_per_cm": 193, "stiff_vibrations_per_cm": [1365, 1607, 1802, 2197, 2920, 3297, 3339], "bonded_neighbours_Å": {"Hf100": "O94 2.09, O112 2.10, O103 2.16, O79 2.18, O109 2.22, O88 2.26, N133 2.22", "Si126": "H128 1.48, H127 1.57, O121 1.69, O109 1.76, O144 1.95", "N133": "H143 1.03, C130 1.49, Hf100 2.22", "O144": "H145 0.99, H146 1.01, Si126 1.95", "H145": "O144 0.99"}, "bader_charges_e": {"Hf100": 2.72, "Si126": 3.08, "N133": -1.29, "O144": -1.34, "H145": 0.61}, "gap_eV": {"r²SCAN+rVV10": 3.35, "HSE06-D3(BJ)": 4.37}, "dipole_e_Å": 0.01}, {"state": "the path's end", "is": "a minimum", "energy_eV": -1.1, "lengths_Å": {"H145–N133": 1.02, "Si126–O144": 1.65, "O144–H145": 1.93, "Hf100–N133": 2.41, "Si126–N133": 3.9}, "stiff_vibrations_per_cm": [1386, 1609, 2114, 2247, 3292, 3445, 3633], "bonded_neighbours_Å": {"Hf100": "O79 2.08, O109 2.11, O112 2.12, O103 2.14, O94 2.14, O88 2.28, N133 2.41", "Si126": "H128 1.48, H127 1.51, O121 1.61, O144 1.65", "N133": "H145 1.02, H143 1.03, C130 1.51, Hf100 2.41", "O144": "H146 0.97, Si126 1.65", "H145": "N133 1.02"}, "bader_charges_e": {"Hf100": 2.72, "Si126": 3.1, "N133": -1.16, "O144": -1.45, "H145": 0.41}, "gap_eV": {"r²SCAN+rVV10": 4.81, "HSE06-D3(BJ)": 5.94}, "dipole_e_Å": 0.24, "other_bonds_since_the_reactants": "O109–Si126 parted"}, {"state": "the surface after the step", "is": "a minimum", "lengths_Å": {"Si126–O144": 1.7}, "stiff_vibrations_per_cm": [2190, 2204, 3810], "bonded_neighbours_Å": {"Hf100": "O79 2.04, O103 2.10, O94 2.12, O112 2.16, O109 2.17, O88 2.25, O144 2.30", "Si126": "H127 1.48, H128 1.49, O121 1.61, O144 1.70", "O144": "H146 0.96, Si126 1.70, Hf100 2.30"}, "bader_charges_e": {"Hf100": 2.74, "Si126": 3.09, "O144": -1.43}, "gap_eV": {"r²SCAN+rVV10": 4.84, "HSE06-D3(BJ)": 5.96}, "band_edges_from_the_vacuum_eV": {"r²SCAN+rVV10": {"highest_filled": -6.87, "lowest_empty": -2.03}, "HSE06-D3(BJ)": {"highest_filled": -7.59, "lowest_empty": -1.63}}, "dipole_e_Å": 0.12, "other_bonds_since_the_reactants": "Hf100–O144 formed, and Hf107–H127 and O109–Si126 parted"}, {"state": "the leaving gas", "is": "a molecule of C₄H₁₁N", "lengths_Å": {"H145–N133": 1.02}, "stiff_vibrations_per_cm": [1645, 3458, 3539], "bonded_neighbours_Å": {"N133": "H145 1.02, H143 1.02, C130 1.47", "H145": "N133 1.02"}, "bader_charges_e": {"N133": -1.03, "H145": 0.33}, "homo_lumo_gap_eV": {"r²SCAN+rVV10": 5.49, "HSE06-D3(BJ)": 5.94}}]}, "structures": {"about": "Positions in Å of the reacting groups and the atoms that hold them, with the vacuum along +z. The slab is periodic in its plane, so two bonded atoms may be printed a cell apart. The minima and saddles are r²SCAN+rVV10's.", "the path's start": "O79 -1.07 6.63 12.88; O88 -3.16 7.34 14.14; O94 0.01 5.04 14.82; Hf100 -1.11 6.79 14.94; O103 0.92 7.43 15.00; O109 -1.45 8.90 15.41; O112 -2.39 5.24 15.53; O121 -3.52 8.90 16.72; Si126 -1.93 8.96 17.13; H127 -1.35 10.52 16.96; H128 -1.97 9.34 18.58; C129 -0.72 7.06 19.75; C130 -1.45 6.49 18.53; C131 -2.96 6.48 18.78; C132 -0.97 5.05 18.33; N133 -1.13 7.32 17.30; H134 0.36 7.00 19.59; H135 -0.99 8.10 19.93; H136 -0.97 6.48 20.64; H137 -3.36 7.47 18.96; H138 -3.48 6.03 17.93; H139 -3.17 5.86 19.65; H140 0.06 5.03 17.98; H141 -1.62 4.54 17.62; H142 -1.03 4.51 19.28; H143 -0.12 7.48 17.35; O144 1.95 7.99 17.80; H145 2.33 8.27 18.64; H146 1.70 8.82 17.35", "the saddle": "O79 -1.07 6.63 12.90; O88 -3.12 7.37 14.19; O94 0.00 5.04 14.81; Hf100 -1.12 6.79 15.07; O103 0.94 7.45 15.06; O109 -1.35 8.93 15.61; O112 -2.42 5.20 15.50; O121 -3.49 8.98 16.74; Si126 -1.89 9.20 17.26; H127 -1.63 10.74 17.06; H128 -2.21 9.03 18.70; C129 -0.84 6.37 19.71; C130 -1.51 5.89 18.41; C131 -3.02 6.05 18.54; C132 -1.18 4.40 18.25; N133 -0.98 6.71 17.28; H134 0.25 6.26 19.64; H135 -1.07 7.41 19.90; H136 -1.17 5.78 20.56; H137 -3.31 7.09 18.62; H138 -3.53 5.60 17.69; H139 -3.36 5.53 19.44; H140 -0.12 4.26 18.04; H141 -1.79 3.96 17.45; H142 -1.44 3.85 19.15; H143 0.04 6.55 17.31; O144 -0.08 9.13 17.96; H145 -0.07 8.14 18.00; H146 0.59 9.43 17.27", "the path's end": "O79 -1.08 6.64 12.90; O88 -3.21 7.33 14.17; O94 0.01 5.05 14.80; Hf100 -1.13 6.86 14.97; O103 0.92 7.45 15.00; O109 -1.49 8.92 15.30; O112 -2.40 5.25 15.52; O121 -3.59 9.15 16.87; Si126 -2.51 9.96 17.75; H127 -1.96 11.09 16.91; H128 -3.18 10.53 18.94; C129 -0.46 6.20 19.73; C130 -1.27 5.85 18.48; C131 -2.72 6.29 18.65; C132 -1.21 4.34 18.27; N133 -0.64 6.57 17.31; H134 0.58 5.87 19.62; H135 -0.47 7.28 19.91; H136 -0.88 5.70 20.61; H137 -2.79 7.35 18.85; H138 -3.29 6.04 17.76; H139 -3.16 5.76 19.50; H140 -0.20 4.01 18.04; H141 -1.91 4.04 17.48; H142 -1.54 3.83 19.18; H143 0.32 6.22 17.25; O144 -1.12 9.26 18.30; H145 -0.57 7.54 17.62; H146 -0.34 9.48 17.76"}, "notes_on_the_results": {"doubts": ["The path's start lies 0.96 eV above the adsorbed complex. No path up to it was converged, so a higher saddle may lie there. Or a much easier way may start from that complex.", "By the path's end, O109–Si126 parted too. The equation doesn't show that, and the energies include it.", "In the adsorbed complex, from which the barrier counts, the gas is bonded to Hf102 and not to the reacting site. It binds there by 1.40 eV in r²SCAN+rVV10, so much of that value may be its release, and not the reaction's own barrier."]}, "run_times": ["search for the lowest product with the learned potential PET-MAD and D3(BJ), 2 runs (146 to 159 atoms): 501 to 909 s each on 16 vCPUs (AMD EPYC).", "first guesses at the step's saddles with the learned potential PET-MAD and D3(BJ), 2 runs (146 to 159 atoms): 668 to 840 s each on 16 vCPUs (AMD EPYC).", "relaxations with a learned potential, and not DFT, 3 runs (130 to 146 atoms): 53 to 68 s each on one shared H100.", "checks of the proposed structures with the learned potential PET-MAD and D3(BJ), 3 runs (146 to 159 atoms): 126 to 413 s each on 8 vCPUs (AMD EPYC).", "r²SCAN+rVV10 relaxation in our DFT code, with the learned potential PET-MAD choosing the steps, 14 runs (126 to 146 atoms): 44 to 384 s each on 16 vCPUs (AMD EPYC, Intel Xeon).", "r²SCAN+rVV10 single point in our DFT code, with a search for lower electronic states, 17 runs (126 to 146 atoms): 99 to 458 s each on 16 vCPUs (AMD EPYC, Intel Xeon).", "r²SCAN+rVV10 relaxation of a molecule in our DFT code, with the learned potential PET-MAD choosing the steps (33 atoms): 33 s on 16 vCPUs (AMD EPYC).", "r²SCAN+rVV10 single point of a molecule in our DFT code, with a search for lower electronic states (33 atoms): 30 s on 16 vCPUs (AMD EPYC).", "search for the step's paths with the learned potential PET-MAD and D3(BJ) (146 atoms): 7,599 s on 16 vCPUs (AMD EPYC).", "searches for saddles and their ends with a learned potential, and not DFT, 3 runs (146 atoms): 7 to 780 s each on one shared H100.", "turning groups about their bonds, with no energies: 4 s on 4 vCPUs (AMD EPYC).", "r²SCAN+rVV10 relaxation of a molecule in our DFT code, with the learned potential PET-MAD choosing the steps, 3 runs (3 to 16 atoms): 12 to 29 s each on 8 vCPUs (AMD EPYC).", "r²SCAN+rVV10 single point of a molecule in our DFT code, with a search for lower electronic states, 3 runs (3 to 16 atoms): 15 to 97 s each on 8 vCPUs (AMD EPYC, Intel Xeon).", "r²SCAN+rVV10 search for saddles and their ends in our DFT code, with the learned potential PET-MAD choosing the steps (146 atoms): 960 s on 16 vCPUs (AMD EPYC).", "rev-vdW-DF2 single point in our DFT code, with a search for lower electronic states, 2 runs (130 to 143 atoms): 99 to 143 s each on 16 vCPUs (AMD EPYC, Intel Xeon).", "RPBE single point in our DFT code, with a search for lower electronic states, 2 runs (130 to 143 atoms): 49 to 68 s each on 16 vCPUs (AMD EPYC, Intel Xeon).", "HSE06-D3(BJ) single point in our DFT code, with a search for lower electronic states, 2 runs (130 to 143 atoms): 21 to 26 s each on one H100.", "ωB97M-V single point in our DFT code, with a search for lower electronic states, 2 runs (130 to 143 atoms): 56 to 64 s each on one H100.", "rev-vdW-DF2 single point of a molecule in our DFT code, with a search for lower electronic states, 2 runs (3 to 16 atoms): 11 to 17 s each on 8 vCPUs (AMD EPYC).", "RPBE single point of a molecule in our DFT code, with a search for lower electronic states, 2 runs (3 to 16 atoms): 6 to 17 s each on 8 vCPUs (AMD EPYC).", "HSE06-D3(BJ) single point of a molecule in our DFT code, with a search for lower electronic states, 2 runs (3 to 16 atoms): 12 to 37 s each on 8 vCPUs (AMD EPYC).", "ωB97M-V single point of a molecule in our DFT code, with a search for lower electronic states, 2 runs (3 to 16 atoms): 34 to 241 s each on 8 vCPUs (AMD EPYC, Intel Xeon).", "rev-vdW-DF2 single points on 4 structures in our DFT code, with a search for lower electronic states (146 atoms): 369 s on 16 vCPUs (Intel Xeon).", "RPBE single points on 4 structures in our DFT code, with a search for lower electronic states (146 atoms): 195 s on 16 vCPUs (AMD EPYC).", "HSE06-D3(BJ) single points on 4 structures in our DFT code, with a search for lower electronic states (146 atoms): 118 s on one H100.", "ωB97M-V single points on 4 structures in our DFT code, with a search for lower electronic states (146 atoms): 208 s on one H100.", "r²SCAN+rVV10 force constants by finite differences in our DFT code, 5 runs (130 to 146 atoms): 612 to 1,415 s each on 16 vCPUs (AMD EPYC, Intel Xeon).", "r²SCAN+rVV10 force constants by finite differences in our DFT code, 2 runs (3 to 16 atoms): 35 to 114 s each on 8 vCPUs (AMD EPYC)."]}